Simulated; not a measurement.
{"formula": "AgMo3O6(PO4)2", "space_group": "P2_1/m", "property": "electric field gradients and quadrupole couplings", "method": {"name": "r²SCAN+U (U = 2.7 eV on Mo)", "program": "dft", "known_error": "In our tests on 74 crystals, none a known magnet or with a U, 83 quadrupole couplings lay typically 10% from the measured ones, but small ones can be far off, and in four salts with nearly degenerate d orbitals Fe's Mössbauer splittings were mostly 1.6 to 3 times too large."}, "notes": ["The gradients are for atoms at rest. Vzz is the tensor's principal value of largest size. A coupling is the size of eQVzz/h, for the isotope's tabulated quadrupole moment Q (Stone, IAEA, INDC(NDS)-0833, 2021). A site's number counts its element's sites in the structure's order.", "The gradients are those of the magnetic state, whose order, uneven filling of the orbitals or slight distortion can give a site a gradient or an asymmetry that the structure's symmetry forbids. Where it makes a site's atoms differ, the largest is given. An NQR line leaves out the hyperfine field of that order, which would split it.", "The remaining notes are on the crystal's structure and ground state.", "The gap in r²SCAN+U may be too narrow, but a U on Mo or W can also open a gap in a crystal that is really a metal.", "r²SCAN+U can choose the wrong magnetic order, or give one to a crystal that really has none.", "A U can give moments to a compound with one d electron that really has none, as it does the metal SrVO₃, and VO₂, whose ions really pair."], "caution": "Some of these results are doubtful; see the notes after them.", "structure": {"cell": {"a": 8.147, "b": 6.404, "c": 10.541, "beta": 110.93}, "sites": [["Ag", "2e", -0.016, 0.25, 0.2333], ["Mo", "2e", 0.3292, 0.25, 0.8765], ["Mo", "2e", 0.7485, 0.25, 0.5059], ["Mo", "2e", 0.7647, 0.25, 0.8289], ["P", "2e", 0.3435, 0.25, 0.5607], ["P", "2e", 0.3775, 0.25, 0.1999], ["O", "2e", 0.2747, 0.25, 0.6782], ["O", "2e", 0.4452, 0.25, 0.0814], ["O", "2e", 0.5332, 0.25, 0.3329], ["O", "2e", 0.5443, 0.25, 0.6139], ["O", "2e", 0.5696, 0.25, 0.8836], ["O", "2e", 0.8736, 0.25, 0.7022], ["O", "2e", 0.9026, 0.25, 0.4345], ["O", "2e", 0.9369, 0.25, 0.9756], ["O", "4f", 0.2079, 0.0307, 0.8709], ["O", "4f", 0.2581, 0.06, 0.1906], ["O", "4f", 0.2693, 0.0594, 0.4706]], "relaxed_in": "r²SCAN+U (U = 2.7 eV on Mo)", "starting_structure": "a measured one from the Crystallography Open Database"}, "values": {"sites": {"Ag": {"Vzz_1e21_V_per_m2": -0.77, "asymmetry": 0.24}, "Mo1": {"Vzz_1e21_V_per_m2": -10.2, "asymmetry": 0.87, "isotope": "95Mo", "quadrupole_coupling_size_MHz": 5.43, "highest_NQR_line_MHz": 1.47}, "Mo2": {"Vzz_1e21_V_per_m2": 12.3, "asymmetry": 0.08, "isotope": "95Mo", "quadrupole_coupling_size_MHz": 6.55, "highest_NQR_line_MHz": 1.96}, "Mo3": {"Vzz_1e21_V_per_m2": -16.1, "asymmetry": 0.38, "isotope": "95Mo", "quadrupole_coupling_size_MHz": 8.57, "highest_NQR_line_MHz": 2.5}, "P1": {"Vzz_1e21_V_per_m2": 1.26, "asymmetry": 0.1}, "P2": {"Vzz_1e21_V_per_m2": -0.94, "asymmetry": 0.93}, "O1": {"Vzz_1e21_V_per_m2": 10.2, "asymmetry": 0.12, "Vzz_axis": "towards a neighbouring P", "isotope": "17O", "quadrupole_coupling_size_MHz": 6.33, "highest_NQR_line_MHz": 1.89}, "O2": {"Vzz_1e21_V_per_m2": 10.1, "asymmetry": 0.12, "Vzz_axis": "at 13° to its shortest bond (to P)", "isotope": "17O", "quadrupole_coupling_size_MHz": 6.23, "highest_NQR_line_MHz": 1.86}, "O3": {"Vzz_1e21_V_per_m2": 11.6, "asymmetry": 0.0, "Vzz_axis": "towards a neighbouring P", "isotope": "17O", "quadrupole_coupling_size_MHz": 7.16, "highest_NQR_line_MHz": 2.15}, "O4": {"Vzz_1e21_V_per_m2": 8.92, "asymmetry": 0.51, "Vzz_axis": "towards a neighbouring P", "isotope": "17O", "quadrupole_coupling_size_MHz": 5.52, "highest_NQR_line_MHz": 1.58}, "O5": {"Vzz_1e21_V_per_m2": 5.2, "asymmetry": 0.45, "Vzz_axis": "towards a neighbouring Mo", "isotope": "17O", "quadrupole_coupling_size_MHz": 3.22, "highest_NQR_line_MHz": 0.931}, "O6": {"Vzz_1e21_V_per_m2": -2.32, "asymmetry": 0.92, "Vzz_axis": "at 67° to its shortest bond (to Mo)", "isotope": "17O", "quadrupole_coupling_size_MHz": 1.44, "highest_NQR_line_MHz": 0.385}, "O7": {"Vzz_1e21_V_per_m2": -2.14, "asymmetry": 0.06, "Vzz_axis": "towards a neighbouring Mo", "isotope": "17O", "quadrupole_coupling_size_MHz": 1.33, "highest_NQR_line_MHz": 0.398}, "O8": {"Vzz_1e21_V_per_m2": 3.39, "asymmetry": 0.24, "Vzz_axis": "along b", "isotope": "17O", "quadrupole_coupling_size_MHz": 2.1, "highest_NQR_line_MHz": 0.622}, "O9": {"Vzz_1e21_V_per_m2": -5.52, "asymmetry": 0.57, "Vzz_axis": "at 90° to its shortest bond (to Mo)", "isotope": "17O", "quadrupole_coupling_size_MHz": 3.41, "highest_NQR_line_MHz": 0.97}, "O10": {"Vzz_1e21_V_per_m2": 10.5, "asymmetry": 0.36, "Vzz_axis": "towards a neighbouring P", "isotope": "17O", "quadrupole_coupling_size_MHz": 6.48, "highest_NQR_line_MHz": 1.9}, "O11": {"Vzz_1e21_V_per_m2": 9.93, "asymmetry": 0.23, "Vzz_axis": "at 13° to its shortest bond (to P)", "isotope": "17O", "quadrupole_coupling_size_MHz": 6.15, "highest_NQR_line_MHz": 1.82}}}, "ground_state": {"method": "r²SCAN+U", "program": "dft", "energy_above_hull_meV_per_atom": 4, "magnetic_order": "ferromagnetic", "kind_of_order_is_decided_in_this_method": false}, "notes_on_the_results": {"notes": ["By Löwdin's projections, O1's p orbital along the axis of Vzz holds 1.53 electrons, and the two across it 1.77 each on average; O10's p orbital along the axis of Vzz holds 1.53 electrons, and the two across it 1.77 each on average; O3's p orbital along the axis of Vzz holds 1.53 electrons, and the two across it 1.80 each on average. These counts move charge from anions to cations, so they compare only between sites with like neighbours, and to about 0.03 electron. In our tests such counts followed large changes of a gradient, but not always those of about 10%.", "Where the asymmetry is near 1, Vzz's sign and axis say little.", "The remaining notes are on the crystal's structure and ground state.", "The magnetic order is undecided, since the lowest states are too close to rank with confidence.", "The gap depends on the order: in r²SCAN+U and on the same k-points, another state, with opposed spins and no net moment, has a gap that is 0.16 eV wider.", "The electrons with a U may settle in several states, and this is the lowest that a search found in this cell."]}, "run_times": {"this_property": ["r²SCAN+U single point with electric field gradients (40 atoms, 90 k-points, spin-polarised): 1.7 min on 16 vCPUs (AMD EPYC).", "r²SCAN+U single point (40 atoms, 90 k-points, spin-polarised): 1.9 min on 16 vCPUs (AMD EPYC).", "Together these used 58 vCPU-minutes."]}}